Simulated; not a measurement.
{"series": "Guests making the same hops into vacancies of amorphous Ta₄N, in which only the guest changes", "guest": "Ru", "host": "amorphous Ta₄N", "what": "One Ru atom on a site of Ta, hopping into a vacancy of that site's element beside it. A real glass needn't diffuse by vacancies, which can close up, above all when it's warm.", "method": "Plane-wave PAW DFT in our DFT code, in neutral cells at the host's own lattice, with a Gaussian smearing of 0.1 eV and no vibrational terms. r²SCAN relaxed the atoms to about 0.025 eV/Å, and ran climbing-image elastic bands to 0.06, at the one k-point (¼, ¼, ¼) and without the program's default test that a top has only one unstable direction. Its energies are single points with a search for lower electronic states, on a shifted 2×2×2 mesh, with a smooth cutoff centred on 510 eV, and are extrapolated to no smearing. PBEsol and RPBE have the same structures, scaled to the host's volume in that functional, with no relaxation or search of their own, so a very low barrier can come out negative. They start from r²SCAN's state, or for a foreign guest from V to Ni afresh, with a moment on it.", "search": "The learned potential PET-MAD-S 1.6 tried 24 random vacancies, each with up to three of its nearest like atoms. 21 stayed open at both ends of a hop with a barrier, and each took its easiest such hop. r²SCAN ran 12 of them for the host's own atom, and these are among those that it confirmed. So they aren't a fair sample of all its sites, and probably favour that atom over a guest. A guest starts from that atom's band. The potential also relaxed three bowed paths for it, and r²SCAN ran the lowest that went another way, if that was about as low. Other neighbours' hops, and the vacancy's way back round the guest, weren't tried.", "definitions": "The substitution energy is that of exchanging a host atom for the guest, with both elements as reservoirs. It and the binding count from any lower state to which the host relaxed once its atom was put back (host_settled_by_eV). A vacancy's formation energy is against its own element too. The binding is positive where the guest makes the vacancy cheaper to form. The barrier is the path's top over its start. The activation over the host's own atom is the guest's barrier, less that atom's on the same hop and less the binding. An element's reference is its crystal, relaxed in each functional: hexagonal close-packed Ru; body-centred cubic Ta. A rate is (kT/h) exp(−barrier/kT), with that prefactor assumed, for a guest that is already at the start. It ignores the hop back, and so is no rate of diffusion. Neighbours lie within 0.45 Å of the sum of the two covalent radii. Charges and volumes are Bader's, and are null where the program warned of unstable basins at or beside the guest, and for Be, whose charges proved erratic. Moments are Hirshfeld's, and in a host that is otherwise no magnet a small one on the cell alone may be an artefact. atoms_near lists those within 3.6 Å of the guest, by their x, y and z from it in Å. band is at the one k-point, and gives each image's distance of the guest from its start in Å, and its energy in eV. Of the other bands, an unfinished one was usually stopped as too high, so its top is no saddle, and one to no well ends under 0.05 eV below its top. band's_warnings are the program's own codes. estimated_change_at_a_relaxed_volume_eV comes from the pressures and the bulk modulus, and isn't included in any value.", "lab_check": "This sort of host hasn't been checked. In metallic glasses, changes between guests in the main method's mean activation over the host's own atom missed those in measured activation energies of diffusion by 105% of their size.", "known_errors": "Sites differ, and one guest's barriers in one host scatter by a median 60% of their mean. A missed path leaves a barrier too high. Twice as many bowed paths from another seed moved 48 barriers by a mean of 0.000 eV (0.0% of their mean size). Going from the one k-point to the mesh moved 1309 barriers of voids and vacancies by a mean of 0.05 eV (5% of their mean size), and a 3×3×3 mesh then moved 16 voids' barriers by a mean of 0.02 eV (1% of their mean size). VASP's r²SCAN, on the same structures, differed from 23 barriers by a mean of 0.005 eV (0.5% of their mean size). The test of a top's order left 13 voids' barriers unchanged, 12 of them in metallic glasses. Three more, in trial cells of nitrides, gave no comparison, as the repeat found a lower start. No larger cell was tried.", "the_host": {"cells": "3 periodic cells with no surface, chosen from four or five for a low energy and no strong Bragg peak, though so small a cell can be partly ordered or demixed. Learned potentials quenched them from the melt (NEP89, under 1 GPa, at about 200 K/ps; PET-MAD-S 1.6 at about 300 K/ps), with springs to keep hot anions from pairing. The learned PET-MAD-S 1.6 annealed each briefly and kept whichever of 650 or more local disturbances, swaps of unlike atoms among them, lowered it, and r²SCAN relaxed it to about zero stress. Such a glass can still settle further, and a deposited film can be more porous, less pure or crystalline.", "atoms_in_a_cell": {"N": 20, "Ta": 80}, "in_r²SCAN_without_spin": {"density_g_cm3": 15.5, "one_cell's_rough_bulk_modulus_GPa": 220, "states_at_the_Fermi_level_per_eV_and_atom": 0.56, "mean_Bader_charges_e": {"N": -1.79, "Ta": 0.45}}}, "over_the_hops": {"on_Ta_sites": {"substitution_energy_eV": {"count": 4, "mean": {"r²SCAN": 0.09, "PBEsol": 0.17, "RPBE": 0.08}, "r²SCAN's_range": [-0.26, 0.55], "r²SCAN's_standard_error": 0.18, "methods'_agreement_beyond_0.05_eV": {"on_each_member's_sign": {"agree": 3, "disagree": 0, "too_close_to_tell": 1}, "on_each_pair's_order": {"agree": 6, "disagree": 0}}}, "binding_to_the_vacancy_eV": {"count": 4, "mean": {"r²SCAN": -0.25, "PBEsol": -0.25, "RPBE": -0.23}, "r²SCAN's_range": [-0.76, 0.43], "r²SCAN's_standard_error": 0.28, "methods'_agreement_beyond_0.05_eV": {"on_each_member's_sign": {"agree": 3, "disagree": 0, "too_close_to_tell": 1}, "on_each_pair's_order": {"agree": 6, "disagree": 0}}}, "barrier_eV": {"count": 4, "mean": {"r²SCAN": 1.35, "PBEsol": 1.34, "RPBE": 1.27}, "r²SCAN's_range": [0.15, 2.74], "r²SCAN's_standard_error": 0.53, "methods'_agreement_beyond_0.05_eV": {"on_each_member's_sign": {"agree": 4, "disagree": 0}, "on_each_pair's_order": {"agree": 5, "disagree": 0, "too_close_to_tell": 1}}}, "activation_over_the_host's_own_atom_eV": {"count": 4, "mean": {"r²SCAN": 0.83, "PBEsol": 0.85, "RPBE": 0.74}, "r²SCAN's_range": [0.16, 1.85], "r²SCAN's_standard_error": 0.36, "methods'_agreement_beyond_0.05_eV": {"on_each_member's_sign": {"agree": 4, "disagree": 0}, "on_each_pair's_order": {"agree": 6, "disagree": 0}}}}}, "hops": [{"hop": 1, "cell": 1, "between_sites_of": "Ta", "barrier_eV": {"r²SCAN": 2.74, "PBEsol": 2.58, "RPBE": 2.6}, "end_over_start_eV": {"r²SCAN": 0.69, "PBEsol": 0.64, "RPBE": 0.69}, "substitution_energy_eV": {"r²SCAN": 0.55, "PBEsol": 0.63, "RPBE": 0.49}, "binding_to_the_vacancy_eV": {"r²SCAN": -0.66, "PBEsol": -0.64, "RPBE": -0.57}, "activation_over_the_host's_own_atom_eV": {"r²SCAN": 1.85, "PBEsol": 1.75, "RPBE": 1.66}, "barrier_of_the_host's_own_atom_eV": {"r²SCAN": 1.56, "PBEsol": 1.47, "RPBE": 1.51}, "vacancy's_formation_energy_with_no_guest_eV": {"r²SCAN": 3.41, "PBEsol": 3.53, "RPBE": 2.99}, "log10_of_the_hop's_rate_per_s": {"100 °C": {"r²SCAN": -24.2, "PBEsol": -22.0, "RPBE": -22.3, "spread": 2.2}, "400 °C": {"r²SCAN": -7.4, "PBEsol": -6.2, "RPBE": -6.3, "spread": 1.2}}, "in_r²SCAN": {"with_no_vacancy": {"distance_from_the_site_Å": 0.4, "neighbours": {"N": {"count": 1, "shortest_Å": 2.24, "mean_Å": 2.24}, "Ta": {"count": 12, "shortest_Å": 2.56, "mean_Å": 3.05}}, "charge_e": -1.03, "volume_Å³": 19.9, "moment_μB": 0.0}, "at_the_start": {"neighbours": {"N": {"count": 1, "shortest_Å": 2.24, "mean_Å": 2.24}, "Ta": {"count": 10, "shortest_Å": 2.59, "mean_Å": 2.98}}, "charge_e": -0.94, "volume_Å³": 20.6, "moment_μB": 0.0, "atoms_near": "N -1.72 0.97 -1.05; Ta -0.32 1.38 2.17; Ta -0.01 -1.65 2.07; Ta 1.37 2.41 0.11; Ta 1.94 -2.00 -0.13; Ta -2.83 0.23 0.60; N -0.21 -0.90 -2.89; Ta -1.34 2.80 -0.14; Ta 2.72 0.15 1.69; Ta -2.15 -0.61 -2.37; Ta 2.89 0.67 -1.37; Ta -1.49 -2.91 0.26"}, "at_the_top": {"neighbours": {"N": {"count": 3, "shortest_Å": 2.03, "mean_Å": 2.27}, "Ta": {"count": 9, "shortest_Å": 2.49, "mean_Å": 3.19}}, "charge_e": 0.03, "volume_Å³": 19.5, "moment_μB": 1.0, "cell's_moment_μB": 1.2, "moment's_size_in_each_method_μB": {"r²SCAN": 1.0, "PBEsol": 0.0, "RPBE": 0.0}, "atoms_near": "N -2.01 0.18 0.26; N -0.41 -1.71 -1.39; Ta 1.26 1.48 1.55; N 1.77 0.12 -1.82; Ta -1.54 1.95 1.28; Ta 2.88 -0.19 0.04; Ta -2.44 -1.46 -1.00; Ta 1.63 -2.04 -1.73; Ta 2.33 2.17 -1.63; N 0.21 3.30 1.40; Ta -0.46 0.48 3.53; Ta 1.79 -2.83 1.32"}, "moving_most_across_the_top": "the guest", "at_the_end": {"neighbours": {"N": {"count": 1, "shortest_Å": 2.11, "mean_Å": 2.11}, "Ta": {"count": 10, "shortest_Å": 2.67, "mean_Å": 3.01}}, "charge_e": -0.68, "volume_Å³": 19.9, "moment_μB": 0.0}, "jump_Å": 3.4, "neighbours_left_behind": 7, "other_atoms_that_moved_over_1_Å": [], "band": [[0.0, 0.0], [0.4, 0.34], [1.1, 1.65], [1.7, 2.83], [2.4, 1.73], [3.0, 1.11], [3.4, 0.76]], "moved_with_spin": false, "rise_in_the_cell's_pressure_from_start_to_top_GPa": 0.26, "estimated_change_at_a_relaxed_volume_eV": {"barrier": 0.0}}}, {"hop": 2, "cell": 1, "between_sites_of": "Ta", "barrier_eV": {"r²SCAN": 0.15, "PBEsol": 0.23, "RPBE": 0.15}, "end_over_start_eV": {"r²SCAN": -0.71, "PBEsol": -0.61, "RPBE": -0.74}, "substitution_energy_eV": {"r²SCAN": 0.19, "PBEsol": 0.26, "RPBE": 0.19}, "binding_to_the_vacancy_eV": {"r²SCAN": -0.76, "PBEsol": -0.77, "RPBE": -0.68}, "activation_over_the_host's_own_atom_eV": {"r²SCAN": 0.54, "PBEsol": 0.62, "RPBE": 0.5}, "barrier_of_the_host's_own_atom_eV": {"r²SCAN": 0.37, "PBEsol": 0.37, "RPBE": 0.33}, "vacancy's_formation_energy_with_no_guest_eV": {"r²SCAN": 1.6, "PBEsol": 1.64, "RPBE": 1.47}, "log10_of_the_hop's_rate_per_s": {"100 °C": {"r²SCAN": 10.8, "PBEsol": 9.8, "RPBE": 10.9, "spread": 1.1}, "400 °C": {"r²SCAN": 12.0, "PBEsol": 11.4, "RPBE": 12.0, "spread": 0.6}}, "in_r²SCAN": {"with_no_vacancy": {"distance_from_the_site_Å": 0.1, "neighbours": {"N": {"count": 2, "shortest_Å": 2.1, "mean_Å": 2.21}, "Ta": {"count": 11, "shortest_Å": 2.65, "mean_Å": 2.95}}, "charge_e": -0.9, "volume_Å³": 18.6, "moment_μB": 0.0}, "at_the_start": {"neighbours": {"N": {"count": 2, "shortest_Å": 2.23, "mean_Å": 2.32}, "Ta": {"count": 11, "shortest_Å": 2.54, "mean_Å": 3.09}}, "charge_e": -0.7, "volume_Å³": 20.7, "moment_μB": 0.0, "atoms_near": "N -0.05 2.10 -0.74; N -2.40 0.25 -0.20; Ta 2.01 -1.56 0.07; Ta 1.92 1.60 -1.17; Ta -0.53 -2.50 -1.41; Ta -1.95 -0.44 -2.23; Ta 2.34 0.77 1.82; Ta -2.57 -1.71 0.30; Ta 0.27 2.76 1.39; Ta 1.00 -0.81 -2.89; Ta -2.13 2.27 -0.57; Ta -0.71 -2.92 1.91; Ta -0.46 2.02 -2.92"}, "at_the_top": {"neighbours": {"N": {"count": 2, "shortest_Å": 2.58, "mean_Å": 2.59}, "Ta": {"count": 12, "shortest_Å": 2.45, "mean_Å": 3.14}}, "charge_e": -0.84, "volume_Å³": 21.3, "moment_μB": 0.0, "atoms_near": "Ta 1.96 -1.42 -0.39; N -2.45 0.36 -0.71; N -0.13 2.31 -1.21; Ta 2.30 0.95 1.35; Ta -0.65 -2.50 1.36; Ta 1.82 1.78 -1.63; Ta 0.20 2.93 0.91; Ta -2.62 -1.65 -0.26; Ta -0.52 -2.36 -2.04; Ta 1.31 -1.38 2.78; Ta -2.00 -0.26 -2.71; Ta 0.12 1.19 3.19; Ta -2.20 2.42 -1.06; Ta 0.98 -0.61 -3.40"}, "moving_most_across_the_top": "the guest", "at_the_end": {"neighbours": {"Ta": {"count": 10, "shortest_Å": 2.47, "mean_Å": 2.98}}, "charge_e": -1.1, "volume_Å³": 21.9, "moment_μB": 0.0}, "jump_Å": 2.59, "neighbours_left_behind": 10, "other_atoms_that_moved_over_1_Å": [], "band": [[0.0, 0.0], [0.5, 0.11], [1.0, 0.07], [1.4, -0.08], [1.9, -0.06], [2.3, -0.46], [2.6, -0.72]], "moved_with_spin": false, "rise_in_the_cell's_pressure_from_start_to_top_GPa": -0.11, "estimated_change_at_a_relaxed_volume_eV": {"barrier": -0.01}}}, {"hop": 3, "cell": 2, "between_sites_of": "Ta", "barrier_eV": {"r²SCAN": 1.16, "PBEsol": 1.26, "RPBE": 1.01}, "end_over_start_eV": {"r²SCAN": -1.04, "PBEsol": -0.94, "RPBE": -0.97}, "substitution_energy_eV": {"r²SCAN": -0.1, "PBEsol": -0.02, "RPBE": -0.11}, "binding_to_the_vacancy_eV": {"r²SCAN": 0.43, "PBEsol": 0.39, "RPBE": 0.35}, "activation_over_the_host's_own_atom_eV": {"r²SCAN": 0.16, "PBEsol": 0.31, "RPBE": 0.13}, "barrier_of_the_host's_own_atom_eV": {"r²SCAN": 0.56, "PBEsol": 0.56, "RPBE": 0.53}, "vacancy's_formation_energy_with_no_guest_eV": {"PBEsol": 4.45, "RPBE": 4.03}, "log10_of_the_hop's_rate_per_s": {"100 °C": {"r²SCAN": -2.7, "PBEsol": -4.1, "RPBE": -0.7, "spread": 3.4}, "400 °C": {"r²SCAN": 4.5, "PBEsol": 3.7, "RPBE": 5.6, "spread": 1.9}}, "in_r²SCAN": {"with_no_vacancy": {"distance_from_the_site_Å": 0.3, "neighbours": {"N": {"count": 1, "shortest_Å": 2.39, "mean_Å": 2.39}, "Ta": {"count": 11, "shortest_Å": 2.65, "mean_Å": 2.97}}, "charge_e": -1.14, "volume_Å³": 20.2, "moment_μB": 0.0}, "at_the_start": {"neighbours": {"N": {"count": 1, "shortest_Å": 2.32, "mean_Å": 2.32}, "Ta": {"count": 10, "shortest_Å": 2.55, "mean_Å": 2.99}}, "charge_e": -1.02, "volume_Å³": 21.4, "moment_μB": 0.0, "atoms_near": "N 2.09 0.47 0.90; Ta 0.31 -2.53 0.07; Ta -1.49 0.61 -2.14; Ta -1.80 -1.06 1.73; Ta 1.16 -0.49 2.49; Ta -0.84 1.60 2.13; Ta 0.93 2.02 -2.12; N 0.13 3.00 0.99; Ta 3.02 0.48 -0.92; Ta -3.18 0.42 -0.23; Ta -2.21 -2.36 -1.03; Ta -1.28 3.18 -0.55"}, "at_the_top": {"neighbours": {"Ta": {"count": 9, "shortest_Å": 2.54, "mean_Å": 3.08}}, "charge_e": -0.78, "volume_Å³": 22.5, "moment_μB": 0.0, "atoms_near": "Ta -2.09 1.01 -1.02; Ta 0.37 2.40 -0.93; Ta -0.32 -2.32 1.30; N 1.79 0.81 1.91; Ta 2.62 0.86 0.06; N 0.87 -2.61 -0.90; Ta 2.52 -1.94 0.14; Ta 0.64 -0.11 3.26; Ta -2.85 -2.03 0.03; Ta -2.29 -0.60 2.66"}, "moving_most_across_the_top": "the guest", "at_the_end": {"neighbours": {"N": {"count": 2, "shortest_Å": 2.11, "mean_Å": 2.18}, "Ta": {"count": 12, "shortest_Å": 2.47, "mean_Å": 3.03}}, "charge_e": -0.82, "volume_Å³": 19.0, "moment_μB": 0.0}, "jump_Å": 2.93, "neighbours_left_behind": 7, "other_atoms_that_moved_over_1_Å": ["Ta 1.4"], "band": [[0.0, 0.0], [0.2, 0.21], [0.8, 0.72], [1.2, 1.15], [2.0, 0.34], [2.6, -0.48], [2.8, -0.81], [2.9, -1.07]], "other_bands'_tops_eV": ["1.21"], "moved_with_spin": false, "rise_in_the_cell's_pressure_from_start_to_top_GPa": 0.41, "estimated_change_at_a_relaxed_volume_eV": {"barrier": 0.01}}, "notes_on_the_results": {"doubts": ["At the end, a host atom lies over 1 Å from its place in the hop of the host's own atom."]}}, {"hop": 4, "cell": 3, "between_sites_of": "Ta", "barrier_eV": {"r²SCAN": 1.36, "PBEsol": 1.29, "RPBE": 1.31}, "end_over_start_eV": {"r²SCAN": -0.87, "PBEsol": -1.01, "RPBE": -0.83}, "substitution_energy_eV": {"r²SCAN": -0.26, "PBEsol": -0.19, "RPBE": -0.24}, "binding_to_the_vacancy_eV": {"r²SCAN": -0.02, "PBEsol": 0.02, "RPBE": -0.01}, "activation_over_the_host's_own_atom_eV": {"r²SCAN": 0.76, "PBEsol": 0.71, "RPBE": 0.68}, "barrier_of_the_host's_own_atom_eV": {"r²SCAN": 0.63, "PBEsol": 0.56, "RPBE": 0.64}, "vacancy's_formation_energy_with_no_guest_eV": {"r²SCAN": 2.87, "PBEsol": 2.98, "RPBE": 2.57}, "log10_of_the_hop's_rate_per_s": {"100 °C": {"r²SCAN": -5.5, "PBEsol": -4.5, "RPBE": -4.8, "spread": 1.0}, "400 °C": {"r²SCAN": 2.9, "PBEsol": 3.5, "RPBE": 3.4, "spread": 0.6}}, "in_r²SCAN": {"with_no_vacancy": {"distance_from_the_site_Å": 0.1, "neighbours": {"N": {"count": 2, "shortest_Å": 2.03, "mean_Å": 2.03}, "Ta": {"count": 10, "shortest_Å": 2.58, "mean_Å": 2.89}}, "charge_e": -0.86, "volume_Å³": 17.9, "moment_μB": 0.0}, "at_the_start": {"neighbours": {"N": {"count": 2, "shortest_Å": 2.03, "mean_Å": 2.04}, "Ta": {"count": 9, "shortest_Å": 2.54, "mean_Å": 2.86}}, "charge_e": -0.79, "volume_Å³": 19.0, "moment_μB": 0.0, "atoms_near": "N 1.77 0.63 -0.77; N -0.96 -1.52 1.00; Ta 1.30 1.99 0.89; Ta 1.48 -1.21 -1.81; Ta -1.39 0.32 -2.25; Ta -0.72 0.05 2.58; Ta -2.66 -0.29 0.34; Ta -1.13 -2.47 -0.91; Ta -1.49 2.52 -0.19; Ta 1.00 2.08 -2.28; Ta 0.78 -2.99 1.53; N -2.68 0.83 2.16; N -1.12 2.55 -2.25"}, "at_the_top": {"neighbours": {"N": {"count": 2, "shortest_Å": 2.17, "mean_Å": 2.22}, "Ta": {"count": 6, "shortest_Å": 2.52, "mean_Å": 2.81}}, "charge_e": -0.29, "volume_Å³": 19.6, "moment_μB": 0.6, "cell's_moment_μB": 0.8, "moment's_size_in_each_method_μB": {"r²SCAN": 0.6, "PBEsol": 0.0, "RPBE": 0.0}, "atoms_near": "N -2.05 -0.50 0.52; N 0.34 1.67 -1.50; Ta 0.04 -0.12 -2.52; Ta -0.52 -2.25 1.17; Ta -0.03 2.76 0.22; N 1.62 -1.95 1.13; Ta -1.89 1.04 1.96; Ta -2.24 -1.46 -1.36; Ta 2.20 -1.78 -1.18"}, "moving_most_across_the_top": "the guest", "at_the_end": {"neighbours": {"N": {"count": 2, "shortest_Å": 2.2, "mean_Å": 2.22}, "Ta": {"count": 10, "shortest_Å": 2.84, "mean_Å": 3.03}}, "charge_e": -0.58, "volume_Å³": 20.1, "moment_μB": 0.0}, "jump_Å": 2.96, "neighbours_left_behind": 7, "other_atoms_that_moved_over_1_Å": [], "band": [[0.0, 0.0], [0.2, 0.13], [0.6, 0.45], [1.1, 0.93], [1.6, 1.35], [2.1, 0.42], [2.6, -0.49], [3.0, -0.89]], "moved_with_spin": false, "rise_in_the_cell's_pressure_from_start_to_top_GPa": -0.89, "estimated_change_at_a_relaxed_volume_eV": {"barrier": -0.06}}}], "run_times": ["r²SCAN relaxations and elastic bands in our DFT code, for a hop into a vacancy, 3 runs (99 atoms): 32 to 48 s each on one H100.", "searches for lower electronic states, and single points in r²SCAN, PBEsol and RPBE, in our DFT code, 14 runs (99 to 100 atoms): 48 to 168 s each on one H200.", "a search for paths on the learned potential PET-MAD-S 1.6, 4 runs (99 atoms): 326 to 793 s each on 4 vCPUs (AMD EPYC, Intel Xeon).", "r²SCAN relaxations and elastic bands in our DFT code, for a hop into a vacancy, 5 runs (99 atoms): 36 to 77 s each on one H200.", "r²SCAN relaxations in our DFT code, of a guest on the host's site, 4 runs (100 atoms): 254 to 342 s each on 8 vCPUs (AMD EPYC).", "r²SCAN relaxation of an element's crystal in our DFT code, 2 runs (1 to 2 atoms): 11 to 12 s each on 8 vCPUs (AMD EPYC).", "PBEsol relaxation of an element's crystal in our DFT code, 2 runs (1 to 2 atoms): 8 to 9 s each on 8 vCPUs (AMD EPYC).", "RPBE relaxation of an element's crystal in our DFT code, 2 runs (1 to 2 atoms): 8 to 9 s each on 8 vCPUs (AMD EPYC).", "searches for lower electronic states, and single points in r²SCAN, PBEsol and RPBE, in our DFT code (100 atoms): 65 s on one H100."]}